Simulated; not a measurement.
{"formula": "Ba6Pt2As", "space_group": "C2/m", "property": "plasma frequency and Fermi velocity", "method": {"name": "r²SCAN+rVV10", "program": "The DFT code and BoltzTraP2 26.3.1", "known_error": "In our tests on 28 metals, its plasma frequencies missed the measured ones by 13% in the median and were mostly too high, most of all in the magnets Fe and FeSn, at 1.7 and 2.6 times the measured."}, "notes": ["BoltzTraP2 interpolated the bands from 1132 irreducible k-points. The sums over the Fermi surface are at 300 K, without spin–orbit coupling. The plasma frequency is Drude's, unscreened. All electrons are taken to have one mean free path λ, which isn't calculated. Correlations that make electrons heavier are left out.", "These are the figures of the magnetic order that is given, and can change much with that order."], "caution": "The crystal's structure or ground state is in some doubt; see the notes after the results.", "values": {"plasma_frequency_eV": 1.51, "rms_fermi_velocity_1e5_m_per_s": 2.99, "resistivity_times_mean_free_path_1e-16_ohm_m2": 67.9, "lowest_plasma_frequency_eV": 1.33, "highest_plasma_frequency_eV": 1.61, "resistivity_times_mean_free_path_along_best_axis_1e-16_ohm_m2": 61.4, "resistivity_times_mean_free_path_along_worst_axis_1e-16_ohm_m2": 81.1, "spin_polarisation_of_current_percent": 17}, "structure": {"cell": {"a": 20.16, "b": 4.617, "c": 9.291, "beta": 103.25}, "sites": [["Ba", "4i", 0.1634, 0, 0.1066], ["Ba", "4i", 0.1745, 0, 0.5699], ["Ba", "4i", 0.4913, 0, 0.7558], ["Pt", "4i", 0.3324, 0, 0.6611], ["As", "2a", 0, 0, 0]], "relaxed_in": "r²SCAN+rVV10", "starting_structure": "a calculated one from the Alexandria database"}, "ground_state": {"method": "r²SCAN+rVV10", "program": "dft", "energy_above_hull_meV_per_atom": 46, "magnetic_order": "ferromagnetic", "kind_of_order_is_decided_in_this_method": false}, "notes_on_the_results": {"notes": ["The plasma frequency is 1.61 eV along b, 1.59 at 6° from c and 1.33 at 6° from the normal to the bc plane, with a root mean square of 1.51.", "The resistivity times λ is 61.4 × 10⁻¹⁶ Ω m² along b, 64.1 at 4° from c and 81.1 at 4° from the normal to the bc plane, with a harmonic mean of 67.9.", "The mean plasma frequency is 1.16 eV for the majority spin and 0.98 eV for the minority spin, which add in squares. In these sums the two spins have 0.25 and 0.21 states per eV and atom, with root-mean-square velocities of 3.10 and 2.85 × 10⁵ m/s. With one relaxation time, the current's spin polarisation is 17%, in favour of the majority spin.", "The remaining notes are on the crystal's structure and ground state.", "The magnetic order is undecided, since no order with opposed spins was tried. DFT often gives a metal weak moments that the real one lacks, so this one's may not be real."]}, "run_times": {"this_property": ["r²SCAN+rVV10 single point with band energies, 8 runs (9 atoms, 240 k-points, spin-polarised): from 51 s (bands at 58 k-points) to 85 s (bands at 320 k-points) on 16 vCPUs (AMD EPYC), summing to 9.0 min.", "BoltzTraP2, band interpolation and Boltzmann transport, 4 runs (9 atoms, 10 bands): from 2 s (58 irreducible k-points) to 6 s (1,132 irreducible k-points) on 4 vCPUs (Intel Xeon), summing to 14 s.", "Together these used 2.4 vCPU-hours."]}}